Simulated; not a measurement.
{"defect": "a vacancy of O", "place": "3.3 Å into the orthorhombic Hf₀.₅Zr₀.₅O₂ from interface 1, orthorhombic Hf₀.₅Zr₀.₅O₂(100) under amorphous Al₂O₃", "stack": "orthorhombic Hf₀.₅Zr₀.₅O₂(100) on amorphous Al₂O₃", "series": ["the O vacancy in a stack of orthorhombic Hf₀.₅Zr₀.₅O₂(100) on amorphous Al₂O₃, by its depth at interface 1, orthorhombic Hf₀.₅Zr₀.₅O₂(100) under amorphous Al₂O₃"], "model": "The clean cell has 285 atoms and is 11.3 × 11.3 Å in the plane. It repeats 13 Å of orthorhombic Hf₀.₅Zr₀.₅O₂ and 11 Å of amorphous Al₂O₃, with no vacuum. The periodic stack has 13 Å of orthorhombic Hf₀.₅Zr₀.₅O₂(100), at its own lattice, and 11 Å of amorphous Al₂O₃, with two abrupt interfaces and no hydrogen. The crystal's longest axis is normal to the interfaces, so it is polarised along them, and not across them. The glass was melted and quenched between the crystal's faces, with springs to keep the crystal whole, on the learned potential NEP89, and then annealed on the learned potential PET-MAD, while a restraint kept the layers from polarising along the normal. This one was chosen from 8 that r²SCAN relaxed, by their energies, gaps, built-in fields and odd coordinations. It was made with Hf, of which Zr then replaced half, in an ordered pattern. r²SCAN aged it by keeping whichever of 322 local disturbances lowered it, and relaxed its atoms and its period. The disorder of so small a cell leaves a built-in field of about 0.3 V/nm in the orthorhombic Hf₀.₅Zr₀.₅O₂, in r²SCAN. It is one model of many possible local structures.", "method": "Plane-wave PAW DFT in our DFT code, with waves that fade out about a cutoff of 510 eV and end at 561, the one k-point (¼, ¼, ¼) and 0.01 eV of Gaussian smearing. The meta-GGA r²SCAN and the screened hybrid HSE06 each relaxed all the atoms, at a fixed lattice. The learned potential PET-MAD, which knows no charge, relaxed 34 starts near this site and proposed 2 forms. Rough neutral single points, and then the relaxed states' orbitals, suggested which charges could be stable with the Fermi level between about 0.0 and 5.8 eV on HSE06's scale below. No charge past ±4 was tried, nor past ±2 in a cell that differs from the clean one only by an O atom or an added H. r²SCAN relaxed the likeliest forms, and some that were built by rule, with the charge +2, +1, 0, −1 or −2. In each charge that it held, it also relaxed any new form among the lowest two that another learned potential found from those forms and 32 or more distortions. That search had two rounds, whose starts and forms are counted together, repeats included. The second had more and other distortions, and handed up to twice as many forms to r²SCAN. HSE06 relaxed the lowest of them and further starts, with the charge +2, +1, 0, −1 or −2. Each charge's lowest state was then solved again, in every functional, with a free spin and a search for lower electronic states. A charge counts only if it stays at the defect. Its periodic images are removed by this study's own solution of Komsa and Pasquarello's model, with a Gaussian charge and a fitted dipole between layers of calculated permittivity, lined up at the far atoms. As a check, HSE06 relaxed each state again in a cell of twice the area, without that search. A layer's band edges are calculated apart, in the same functional on a k-mesh, and lined up by the potential at its inner atoms. They are the bulk material's, and lack a thin layer's confinement, though a monolayer's are those of the lone sheet. A crystal's have r²SCAN's shift from spin–orbit coupling, which nothing else has, and a glass's lie in the tails of its bands. No energy has vibrations or temperature.", "known_errors": "Against 10 measured levels of dangling bonds at Si and SiC under SiO₂, HSE06 was 0.58 eV off on average (28% of the gap). That failed our check, as it did no better between like cases than predicting no change. On Si its +1/0 levels were on average 0.31 eV too low (28%), and its 0/−1 levels 0.13 eV too high (12%). On SiC those of a C adatom over a second-layer C, which may not be the measured centre, were 2.01 eV too high (62%). Against 46 measured levels of main-group defects in bulk crystals, placed in the middle of such stacks' channels, HSE06 gave a value for 43, and was 0.13 eV off on average (7% of the gap). That missed our marks, but beat predicting no change between like cases. Against 24 measured levels of transition metals placed likewise, HSE06 was 0.18 eV off on average (13% of the gap). That passed our check. Against 9 measured levels in insulators, which are less surely assigned, HSE06 gave a value for 7, and was 0.54 eV off on average (8% of the insulator's calculated gap), mostly too low. That missed our marks, but beat predicting no change between like cases. Against 36 measured valence offsets at insulators, HSE06 was 0.73 eV off on average (36% of their size), mostly too low. That missed our marks, but beat predicting no change between like cases. HSE06's isotropic hyperfine couplings were a median of 22% from 9 measured ones. That missed our marks, but beat predicting no change between like cases. A 4×4 k-mesh moved r²SCAN's formation energies of seven defects by up to 0.03 eV (about 1%) in a stack on Si that is 12 Å wide, and a Si vacancy's by 0.18 eV (about 5%) in one of 11 Å. The search for forms had one round unless the method says two, and it can miss a lower one, above all in a glass. After one round, a harder search put some charge over 0.1 eV lower in r²SCAN in 18 of 70 random defects, by 0.55 eV on average (19% of those formation energies) and up to 1.3. After two, a third round did so in 8 of 50 others, by 0.47 eV on average (23% of those formation energies) and up to 1.0. A state with fewer than two unpaired electrons had our DFT code's light search for lower electronic states, and its standard one lowered none of 180 such states. In 139 defects, VASP's r²SCAN levels on the same structures differed by 0.02 eV on average (0.8% of the first layer's HSE06 gap).", "notes": ["In HSE06 the valence band of amorphous Al₂O₃ reaches into the gap of orthorhombic Hf₀.₅Zr₀.₅O₂, to 0.26 eV, so a level or a Fermi level under that lies in that band."], "conventions": "Edges, levels and orbitals count from each functional's own valence edge of orthorhombic Hf₀.₅Zr₀.₅O₂, where that layer comes nearest to the defect. A formation energy has the Fermi level there, and exchanges atoms with O₂ molecules. Atoms keep their numbers in the clean stack. The near atoms' places count from the defect's centre, with z across the layers. Each is at its periodic image nearest that, so a bond may cross the cell's edge. An IAO charge is an atom's charge in our DFT code's intrinsic atomic orbitals. A distortion includes any shift of whole layers against each other, which so small a cell can exaggerate.", "the_site_in_the_clean_stack_in_HSE06": {"atoms": [{"atom": "O99", "bonds_angstrom": ["Zr 2.029", "Hf 2.081", "Zr 2.231"], "bond_angles_degrees": [106.3, 125.5, 126.9], "iao_charge": -0.78}], "distances_between_its_neighbours_angstrom": [3.45, 3.65, 3.81]}, "band_edges_eV": {"HSE06": {"orthorhombic Hf₀.₅Zr₀.₅O₂": {"valence": 0.0, "conduction": 5.57}, "amorphous Al₂O₃": {"valence": 0.26, "conduction": 5.7}}, "HISS": {"orthorhombic Hf₀.₅Zr₀.₅O₂": {"valence": 0.0, "conduction": 6.44}, "amorphous Al₂O₃": {"valence": 0.26, "conduction": 6.77}}, "TASK": {"orthorhombic Hf₀.₅Zr₀.₅O₂": {"valence": 0.0, "conduction": 5.2}, "amorphous Al₂O₃": {"valence": 0.37, "conduction": 6.48}}, "r²SCAN": {"orthorhombic Hf₀.₅Zr₀.₅O₂": {"valence": 0.0, "conduction": 4.45}, "amorphous Al₂O₃": {"valence": 0.34, "conduction": 4.72}}, "G₀W₀ from HSE06, in the bulk crystal, on HSE06's scale, with no like correction to the defect's levels": {"known_error": "G₀W₀'s edges aren't shown to be better than the hybrids'. It has no vertex terms or vibrations, its gap of Si is 1.41 eV, or 26% over the 1.12 measured at room temperature, and a start from r²SCAN made seven crystals' gaps 6 to 15% narrower.", "orthorhombic Hf₀.₅Zr₀.₅O₂": {"valence": -0.77, "conduction": 5.62}}}, "lowest held charges as the Fermi level rises through the gap of orthorhombic Hf₀.₅Zr₀.₅O₂": {"HSE06": ["+2", "+1", "0", "−2"], "HISS": ["+2", "+1", "0", "−2"], "TASK": ["+2", "+1", "0", "−1", "−2"], "r²SCAN": ["+2", "+1", "0", "−2"]}, "charge_transition_levels": [{"charges": "+2/+1", "eV": {"HSE06": 3.83, "HISS": 4.43, "TASK": 3.35, "r²SCAN": 2.98}, "against orthorhombic Hf₀.₅Zr₀.₅O₂": {"in the gap": ["HSE06", "HISS", "TASK", "r²SCAN"]}, "in_HSE06": {"both_charges_can_be_the_lowest": true, "mass_weighted_distortion_angstrom_root_u": 4.0, "from the edges of orthorhombic Hf₀.₅Zr₀.₅O₂, eV": {"over_valence": 3.83, "under_conduction": 1.74}, "from the edges of amorphous Al₂O₃, eV": {"over_valence": 3.56, "under_conduction": 1.88}, "at the fixed atoms of charge +2": {"vertical_level_eV": 4.93, "relaxation_energy_eV": 1.1}, "at the fixed atoms of charge +1": {"vertical_level_eV": 2.65, "relaxation_energy_eV": 1.18}, "eV in a cell of twice the area": 3.83}}, {"charges": "+1/0", "eV": {"HSE06": 4.28, "HISS": 4.96, "TASK": 3.89, "r²SCAN": 3.51}, "against orthorhombic Hf₀.₅Zr₀.₅O₂": {"in the gap": ["HSE06", "HISS", "TASK", "r²SCAN"]}, "in_HSE06": {"both_charges_can_be_the_lowest": true, "mass_weighted_distortion_angstrom_root_u": 3.3, "from the edges of orthorhombic Hf₀.₅Zr₀.₅O₂, eV": {"over_valence": 4.28, "under_conduction": 1.28}, "from the edges of amorphous Al₂O₃, eV": {"over_valence": 4.02, "under_conduction": 1.42}, "at the fixed atoms of charge +1": {"vertical_level_eV": 5.2, "relaxation_energy_eV": 0.92}, "at the fixed atoms of charge 0": {"vertical_level_eV": 3.29, "relaxation_energy_eV": 0.99}, "eV in a cell of twice the area": 4.28}}, {"charges": "0/−1", "eV": {"HSE06": 5.22, "HISS": 5.96, "TASK": 4.8, "r²SCAN": 4.4}, "against orthorhombic Hf₀.₅Zr₀.₅O₂": {"in the gap": ["HSE06", "HISS", "TASK", "r²SCAN"]}, "in_HSE06": {"both_charges_can_be_the_lowest": false, "mass_weighted_distortion_angstrom_root_u": 7.9, "note": "The two charges differ in their bonds, so the distortion and any relaxation energy include that rebonding, which may have a barrier.", "from the edges of orthorhombic Hf₀.₅Zr₀.₅O₂, eV": {"over_valence": 5.22, "under_conduction": 0.34}, "from the edges of amorphous Al₂O₃, eV": {"over_valence": 4.96, "under_conduction": 0.48}, "at the fixed atoms of charge 0": {"vertical_level_eV": 5.93, "relaxation_energy_eV": 0.71}, "at the fixed atoms of charge −1": {"vertical_level_eV": 3.94, "relaxation_energy_eV": 1.28}, "eV in a cell of twice the area": 5.21}}, {"charges": "0/−2", "eV": {"HSE06": 5.18, "HISS": 5.94, "TASK": 4.84, "r²SCAN": 4.4}, "against orthorhombic Hf₀.₅Zr₀.₅O₂": {"in the gap": ["HSE06", "HISS", "TASK", "r²SCAN"]}, "in_HSE06": {"both_charges_can_be_the_lowest": true, "mass_weighted_distortion_angstrom_root_u": 10.1, "note": "The two charges differ in their bonds, so the distortion and any relaxation energy include that rebonding, which may have a barrier.", "from the edges of orthorhombic Hf₀.₅Zr₀.₅O₂, eV": {"over_valence": 5.18, "under_conduction": 0.39}, "from the edges of amorphous Al₂O₃, eV": {"over_valence": 4.92, "under_conduction": 0.52}, "eV in a cell of twice the area": 5.16}}, {"charges": "−1/−2", "eV": {"HSE06": 5.14, "HISS": 5.92, "TASK": 4.88, "r²SCAN": 4.39}, "against orthorhombic Hf₀.₅Zr₀.₅O₂": {"in the gap": ["HSE06", "HISS", "TASK", "r²SCAN"]}, "in_HSE06": {"both_charges_can_be_the_lowest": false, "mass_weighted_distortion_angstrom_root_u": 3.9, "from the edges of orthorhombic Hf₀.₅Zr₀.₅O₂, eV": {"over_valence": 5.14, "under_conduction": 0.43}, "from the edges of amorphous Al₂O₃, eV": {"over_valence": 4.87, "under_conduction": 0.57}, "at the fixed atoms of charge −1": {"vertical_level_eV": 5.88, "relaxation_energy_eV": 0.75}, "at the fixed atoms of charge −2": {"vertical_level_eV": 4.32, "relaxation_energy_eV": 0.82}, "eV in a cell of twice the area": 5.12}}], "U = E(q+1) + E(q−1) − 2E(q), in eV, by q": {"+1": {"HSE06": 0.46, "HISS": 0.52, "TASK": 0.54, "r²SCAN": 0.52}, "0": {"HSE06": 0.94, "HISS": 1.01, "TASK": 0.91, "r²SCAN": 0.9}, "−1": {"HSE06": -0.09, "HISS": -0.05, "TASK": 0.08, "r²SCAN": -0.01}}, "charge_states": [{"charge": "+2", "formation_energy_eV": {"HSE06": -1.75, "HISS": -2.6, "r²SCAN": 0.11}, "in_HSE06": {"net_spin_moment_mu_B": 0, "atoms": [{"atom": "Zr32", "bonds_angstrom": {"O69": 2.021, "O108": 2.05, "O79": 2.081, "O60": 2.087, "O85": 2.111, "O120": 2.154}, "iao_charge": 1.57, "iao_charge_in_the_clean_stack": 1.6}, {"atom": "Hf38", "bonds_angstrom": {"O82": 2.018, "O107": 2.059, "O80": 2.1, "O70": 2.107, "O130": 2.122, "O115": 2.232}, "iao_charge": 1.56, "iao_charge_in_the_clean_stack": 1.57}, {"atom": "Zr43", "bonds_angstrom": {"O143": 2.014, "O137": 2.019, "O128": 2.073, "O104": 2.115, "O115": 2.124, "O265": 2.187}, "iao_charge": 1.6, "iao_charge_in_the_clean_stack": 1.62}], "distances_across_the_defect_angstrom": {"Hf38–Zr43": 3.89, "Zr32–Hf38": 4.12, "Zr32–Zr43": 4.24}, "largest_move_of_a_host_atom_angstrom": {"within 5 Å": 0.3, "beyond": 0.19}, "localised_orbitals": [{"eV": 4.75, "spin": "both", "filling": 0.0, "share_on_the_near_atoms": 0.82, "largest_shares": {"Zr32": 0.2, "Hf38": 0.16, "Zr43": 0.08, "O60": 0.07}}], "included_correction_for_periodic_images_eV": 0.17, "near_atoms_angstrom": {"O115": [-1.56, 1.43, 0.79], "Zr32": [1.45, -1.55, -0.94], "Hf38": [0.03, 2.3, -0.52], "O60": [0.69, -0.15, -2.29], "O137": [0.48, 0.27, 2.35], "Zr43": [-1.4, -0.34, 1.95], "O80": [-1.4, 1.44, -1.79], "O120": [2.61, -0.65, 0.63], "O128": [-0.91, -2.27, 1.39], "O85": [-0.41, -2.48, -1.34], "O104": [-2.76, -0.77, 0.39], "O130": [1.38, 2.35, 1.12], "O82": [1.83, 2.06, -1.39], "Hf47": [2.47, 0.88, 2.08], "Hf39": [-2.23, -2.52, -0.47], "Zr34": [-3.2, 0.86, -0.83], "O108": [1.73, -3.01, 0.47], "O79": [3.17, -0.9, -1.9], "O107": [-0.63, 3.87, 0.64], "O265": [-1.59, 1.07, 3.61], "O69": [1.94, -3.12, -2.12], "O70": [-0.29, 3.73, -2.03], "O143": [-3.15, -0.64, 2.91]}}, "change of HSE06's formation energy in a cell of twice the area, eV": 0.0}, {"charge": "+1", "formation_energy_eV": {"HSE06": 2.08, "HISS": 1.83, "r²SCAN": 3.1}, "in_HSE06": {"net_spin_moment_mu_B": 1, "atoms": [{"atom": "Zr32", "bonds_angstrom": {"O108": 2.073, "O60": 2.108, "O79": 2.11, "O69": 2.132, "O85": 2.136, "O120": 2.17}, "iao_charge": 1.45, "iao_charge_in_the_clean_stack": 1.6}, {"atom": "Hf38", "bonds_angstrom": {"O82": 2.021, "O107": 2.109, "O80": 2.116, "O130": 2.132, "O70": 2.186, "O115": 2.246}, "iao_charge": 1.44, "iao_charge_in_the_clean_stack": 1.57}, {"atom": "Zr43", "bonds_angstrom": {"O137": 2.012, "O143": 2.043, "O128": 2.081, "O115": 2.104, "O104": 2.167, "O265": 2.245}, "iao_charge": 1.51, "iao_charge_in_the_clean_stack": 1.62}], "distances_across_the_defect_angstrom": {"Hf38–Zr43": 3.68, "Zr32–Hf38": 3.88, "Zr32–Zr43": 4.02}, "largest_move_of_a_host_atom_angstrom": {"within 5 Å": 0.16, "beyond": 0.09}, "hirshfeld_spins": {"Zr32": 0.28, "Hf38": 0.23, "Zr43": 0.16}, "hyperfine_couplings_MHz": [{"atom": "Zr32", "isotope": "Zr-91", "isotropic": -120.0, "principal_values": [-149.7, -106.5, -103.8]}, {"atom": "Hf38", "isotope": "Hf-177", "isotropic": 129.3, "principal_values": [120.7, 122.2, 144.9]}, {"atom": "Zr43", "isotope": "Zr-91", "isotropic": -19.4, "principal_values": [-30.6, -14.0, -13.5]}, {"atom": "O60", "isotope": "O-17", "isotropic": -10.8, "principal_values": [-18.2, -7.2, -7.0]}], "localised_orbitals": [{"eV": 3.05, "spin": "up", "filling": 1.0, "share_on_the_near_atoms": 0.89, "largest_shares": {"Zr32": 0.24, "Hf38": 0.19, "Zr43": 0.11, "O137": 0.06}}, {"eV": 4.98, "spin": "down", "filling": 0.0, "share_on_the_near_atoms": 0.82, "largest_shares": {"Zr32": 0.19, "Hf38": 0.17, "Zr43": 0.13, "O115": 0.05}}, {"eV": 5.5, "spin": "up", "filling": 0.0, "share_on_the_near_atoms": 0.46, "largest_shares": {"Zr32": 0.19, "Hf38": 0.06, "Zr31": 0.06, "Zr42": 0.05}}], "included_correction_for_periodic_images_eV": 0.04, "near_atoms_angstrom": {"Zr32": [1.35, -1.44, -0.87], "Hf38": [0.03, 2.18, -0.47], "Zr43": [-1.34, -0.3, 1.88], "O115": [-1.68, 1.48, 0.81], "O137": [0.5, 0.3, 2.4], "O60": [0.71, -0.21, -2.46], "O80": [-1.43, 1.42, -1.8], "O120": [2.66, -0.64, 0.67], "O128": [-0.96, -2.29, 1.4], "O85": [-0.44, -2.51, -1.34], "O130": [1.41, 2.37, 1.15], "O104": [-2.86, -0.78, 0.41], "O82": [1.83, 2.01, -1.38], "Hf47": [2.49, 0.89, 2.1], "Hf39": [-2.24, -2.52, -0.47], "Zr34": [-3.22, 0.85, -0.83], "O108": [1.7, -2.96, 0.49], "O79": [3.13, -0.87, -1.86], "O107": [-0.62, 3.84, 0.67], "O265": [-1.57, 1.12, 3.6], "O69": [1.91, -3.1, -2.09], "O70": [-0.29, 3.69, -2.02], "O143": [-3.08, -0.62, 2.91]}}, "change of HSE06's formation energy in a cell of twice the area, eV": 0.0}, {"charge": "0", "formation_energy_eV": {"HSE06": 6.36, "HISS": 6.79, "r²SCAN": 6.6}, "in_HSE06": {"net_spin_moment_mu_B": 0, "atoms": [{"atom": "Zr32", "bonds_angstrom": {"O108": 2.091, "O60": 2.122, "O85": 2.141, "O79": 2.149, "O120": 2.188, "O69": 2.246}, "iao_charge": 1.37, "iao_charge_in_the_clean_stack": 1.6}, {"atom": "Hf38", "bonds_angstrom": {"O82": 2.024, "O80": 2.131, "O130": 2.138, "O107": 2.167, "O115": 2.255, "O70": 2.328}, "iao_charge": 1.32, "iao_charge_in_the_clean_stack": 1.57}, {"atom": "Zr43", "bonds_angstrom": {"O137": 1.995, "O128": 2.081, "O143": 2.098, "O115": 2.107, "O104": 2.245, "O265": 2.338}, "iao_charge": 1.38, "iao_charge_in_the_clean_stack": 1.62}], "distances_across_the_defect_angstrom": {"Hf38–Zr43": 3.48, "Zr32–Hf38": 3.67, "Zr32–Zr43": 3.8}, "largest_move_of_a_host_atom_angstrom": {"within 5 Å": 0.08, "beyond": 0.04}, "localised_orbitals": [{"eV": 3.59, "spin": "both", "filling": 1.0, "share_on_the_near_atoms": 0.89, "largest_shares": {"Zr32": 0.23, "Hf38": 0.2, "Zr43": 0.16, "O115": 0.05}}, {"eV": 5.68, "spin": "both", "filling": 0.0, "share_on_the_near_atoms": 0.37, "largest_shares": {"Zr32": 0.13, "Zr31": 0.07, "Zr42": 0.07, "Hf38": 0.05}}], "included_correction_for_periodic_images_eV": 0.0, "near_atoms_angstrom": {"Zr32": [1.27, -1.37, -0.81], "Hf38": [0.03, 2.06, -0.42], "Zr43": [-1.27, -0.28, 1.81], "O115": [-1.77, 1.51, 0.82], "O137": [0.52, 0.31, 2.46], "O60": [0.7, -0.23, -2.5], "O80": [-1.45, 1.43, -1.82], "O120": [2.68, -0.65, 0.7], "O128": [-0.99, -2.31, 1.4], "O85": [-0.44, -2.54, -1.34], "O130": [1.42, 2.38, 1.17], "O82": [1.81, 1.99, -1.37], "O104": [-2.97, -0.8, 0.43], "Hf47": [2.5, 0.88, 2.1], "Hf39": [-2.24, -2.5, -0.46], "O108": [1.68, -2.94, 0.51], "Zr34": [-3.22, 0.85, -0.82], "O79": [3.08, -0.86, -1.84], "O107": [-0.62, 3.81, 0.68], "O265": [-1.56, 1.19, 3.6], "O69": [1.9, -3.11, -2.08], "O70": [-0.31, 3.69, -2.05], "O143": [-3.03, -0.6, 2.9]}}, "change of HSE06's formation energy in a cell of twice the area, eV": 0.0}, {"charge": "−1", "formation_energy_eV": {"HSE06": 11.58, "HISS": 12.75, "r²SCAN": 11.0}, "in_HSE06": {"net_spin_moment_mu_B": 1, "atoms": [{"atom": "Zr32", "bonds_angstrom": {"O108": 2.101, "O85": 2.157, "O60": 2.185, "O79": 2.194, "O120": 2.218, "O69": 2.308}, "iao_charge": 1.24, "iao_charge_in_the_clean_stack": 1.6}, {"atom": "Hf38", "bonds_angstrom": {"O82": 2.045, "O80": 2.13, "O130": 2.147, "O115": 2.285, "O60": 2.456, "O107": 2.802}, "iao_charge": 1.13, "iao_charge_in_the_clean_stack": 1.57}, {"atom": "Zr43", "bonds_angstrom": {"O137": 2.01, "O128": 2.076, "O143": 2.097, "O115": 2.107, "O104": 2.252, "O265": 2.314}, "iao_charge": 1.38, "iao_charge_in_the_clean_stack": 1.62}, {"atom": "O70", "bonds_angstrom": {"Hf29": 2.051, "Zr22": 2.059, "Zr33": 2.145}, "bond_angles_degrees": [107.5, 112.4, 116.4], "iao_charge": -0.78, "iao_charge_in_the_clean_stack": -0.8}], "distances_across_the_defect_angstrom": {"Zr32–Hf38": 3.1, "Hf38–Zr43": 3.33, "Zr32–Zr43": 3.74}, "new_bonds_angstrom": {"Hf38–O60": 2.46}, "broken_bonds_angstrom": {"Hf38–O70": 2.88}, "largest_move_of_a_host_atom_angstrom": {"within 5 Å": 0.51, "beyond": 0.1}, "hirshfeld_spins": {"Zr32": 0.3, "Hf38": 0.29, "Zr43": 0.06}, "hyperfine_couplings_MHz": [{"atom": "Hf38", "isotope": "Hf-177", "isotropic": 125.0, "principal_values": [117.1, 121.8, 136.2]}, {"atom": "Zr32", "isotope": "Zr-91", "isotropic": 16.9, "principal_values": [-10.6, 29.0, 32.3]}, {"atom": "O120", "isotope": "O-17", "isotropic": -11.1, "principal_values": [-17.8, -7.8, -7.8]}, {"atom": "Zr43", "isotope": "Zr-91", "isotropic": -10.2, "principal_values": [-14.9, -9.0, -6.6]}], "localised_orbitals": [{"eV": 3.09, "spin": "up", "filling": 1.0, "share_on_the_near_atoms": 0.9, "largest_shares": {"Hf38": 0.32, "Zr32": 0.24, "Zr43": 0.1}}, {"eV": 3.47, "spin": "down", "filling": 1.0, "share_on_the_near_atoms": 0.9, "largest_shares": {"Hf38": 0.29, "Zr32": 0.23, "Zr43": 0.14, "O137": 0.05}}, {"eV": 4.26, "spin": "up", "filling": 1.0, "share_on_the_near_atoms": 0.87, "largest_shares": {"Zr32": 0.24, "Hf38": 0.22, "Zr43": 0.09, "O82": 0.04}}, {"eV": 5.67, "spin": "down", "filling": 0.0, "share_on_the_near_atoms": 0.64, "largest_shares": {"Hf38": 0.17, "Zr32": 0.15, "Zr43": 0.04, "Zr23": 0.04}}, {"eV": 6.06, "spin": "up", "filling": 0.0, "share_on_the_near_atoms": 0.46, "largest_shares": {"Zr32": 0.12, "Zr34": 0.09, "Hf38": 0.09, "Zr23": 0.02}}], "included_correction_for_periodic_images_eV": 0.05, "near_atoms_angstrom": {"Hf38": [0.16, 1.56, -0.48], "Zr32": [1.24, -1.34, -0.72], "Zr43": [-1.3, -0.34, 1.83], "O115": [-1.72, 1.46, 0.81], "O60": [0.62, 0.01, -2.33], "O137": [0.51, 0.27, 2.44], "O80": [-1.48, 1.46, -1.83], "O85": [-0.45, -2.54, -1.35], "O130": [1.37, 2.32, 1.13], "O128": [-1.02, -2.35, 1.41], "O120": [2.76, -0.7, 0.75], "O104": [-3.01, -0.82, 0.45], "O82": [1.84, 2.19, -1.47], "Hf47": [2.49, 0.86, 2.09], "Hf39": [-2.23, -2.51, -0.44], "Zr34": [-3.21, 0.85, -0.81], "O108": [1.67, -2.95, 0.56], "O79": [3.05, -0.82, -1.83], "O107": [-0.69, 3.91, 0.78], "O265": [-1.57, 1.14, 3.6], "O69": [1.91, -3.09, -2.07], "O143": [-3.07, -0.63, 2.92], "O70": [-0.39, 3.81, -2.18], "Hf29": [-2.12, 3.2, -3.1], "Zr33": [-0.91, 5.35, -0.77], "Zr22": [1.15, 4.38, -3.42]}}, "change of HSE06's formation energy in a cell of twice the area, eV": -0.01}, {"charge": "−2", "formation_energy_eV": {"HSE06": 16.72, "HISS": 18.67, "r²SCAN": 15.39}, "in_HSE06": {"net_spin_moment_mu_B": 0, "atoms": [{"atom": "Zr32", "bonds_angstrom": {"O108": 2.123, "O60": 2.188, "O85": 2.191, "O120": 2.234, "O79": 2.245, "O69": 2.407}, "iao_charge": 1.13, "iao_charge_in_the_clean_stack": 1.6}, {"atom": "Hf38", "bonds_angstrom": {"O82": 2.064, "O130": 2.112, "O80": 2.19, "O115": 2.308, "O60": 2.466}, "iao_charge": 1.01, "iao_charge_in_the_clean_stack": 1.57}, {"atom": "Zr43", "bonds_angstrom": {"O137": 2.017, "O128": 2.072, "O115": 2.116, "O143": 2.119, "O104": 2.239, "O265": 2.291}, "iao_charge": 1.36, "iao_charge_in_the_clean_stack": 1.62}, {"atom": "O70", "bonds_angstrom": {"Hf29": 2.031, "Zr22": 2.042, "Zr33": 2.135}, "bond_angles_degrees": [108.8, 113.6, 117.9], "iao_charge": -0.76, "iao_charge_in_the_clean_stack": -0.8}, {"atom": "O107", "bonds_angstrom": {"Hf49": 2.107, "Zr42": 2.112, "Zr33": 2.126}, "bond_angles_degrees": [105.9, 108.7, 139.2], "iao_charge": -0.79, "iao_charge_in_the_clean_stack": -0.79}], "distances_across_the_defect_angstrom": {"Zr32–Hf38": 2.98, "Hf38–Zr43": 3.33, "Zr32–Zr43": 3.73}, "new_bonds_angstrom": {"Hf38–O60": 2.47, "Hf50–O100": 2.52}, "broken_bonds_angstrom": {"Hf38–O70": 3.01, "Hf38–O107": 2.94}, "largest_move_of_a_host_atom_angstrom": {"within 5 Å": 0.57, "beyond": 0.33}, "localised_orbitals": [{"eV": 3.54, "spin": "both", "filling": 1.0, "share_on_the_near_atoms": 0.9, "largest_shares": {"Hf38": 0.29, "Zr32": 0.24, "Zr43": 0.12, "O137": 0.05}}, {"eV": 4.56, "spin": "both", "filling": 1.0, "share_on_the_near_atoms": 0.85, "largest_shares": {"Hf38": 0.23, "Zr32": 0.23, "Zr43": 0.06, "O120": 0.05}}], "included_correction_for_periodic_images_eV": 0.17, "near_atoms_angstrom": {"Hf38": [0.21, 1.5, -0.45], "Zr32": [1.22, -1.29, -0.67], "Zr43": [-1.37, -0.34, 1.83], "O115": [-1.73, 1.48, 0.8], "O60": [0.64, -0.01, -2.35], "O137": [0.47, 0.25, 2.42], "O80": [-1.46, 1.48, -1.85], "O85": [-0.42, -2.58, -1.34], "O130": [1.33, 2.37, 1.13], "O128": [-1.05, -2.35, 1.43], "O120": [2.86, -0.78, 0.76], "O104": [-3.07, -0.8, 0.44], "Hf47": [2.41, 0.82, 1.99], "O82": [1.79, 2.29, -1.52], "Hf39": [-2.2, -2.48, -0.45], "Zr34": [-3.18, 0.87, -0.82], "O108": [1.67, -2.94, 0.59], "O79": [3.08, -0.82, -1.85], "O265": [-1.6, 1.11, 3.59], "O107": [-0.73, 3.98, 0.83], "O69": [1.94, -3.12, -2.07], "Hf49": [-1.96, 2.99, 2.23], "O143": [-3.15, -0.67, 2.92], "O70": [-0.41, 3.86, -2.21], "Zr42": [1.11, 4.32, 1.81], "Hf29": [-2.11, 3.21, -3.1], "Zr33": [-0.91, 5.36, -0.78], "Zr22": [1.16, 4.37, -3.41]}}, "change of HSE06's formation energy in a cell of twice the area, eV": -0.03}], "agreement_of_the_functionals": {"formation_energies_of_one_sign": "4 of 5"}, "run_times": ["r²SCAN relaxation in our DFT code, 5 runs (284 to 285 atoms): 161 to 248 s each on 16 vCPUs (AMD EPYC, Intel Xeon).", "search of the defect's forms with the learned potential PET-MAD, 2 runs (284 atoms): 157 to 213 s each on 16 vCPUs (AMD EPYC).", "r²SCAN single point with a search for lower states in our DFT code (285 atoms): 318 s on 16 vCPUs (AMD EPYC).", "r²SCAN rough single points on the proposed forms in our DFT code, 2 runs (284 atoms): 73 to 79 s each on 16 vCPUs (AMD EPYC 9755).", "r²SCAN relaxation in our DFT code, 3 runs (284 atoms): 19 to 24 s each on one H100.", "relaxations with a learned potential, and not DFT, 10 runs (284 atoms): 7 to 17 s each on one shared H100.", "r²SCAN single point with a search for lower states in our DFT code, 5 runs (284 atoms): 16 to 27 s each on one H100.", "HSE06 relaxation in our DFT code (285 atoms): 685 s on 16 vCPUs (AMD EPYC).", "HSE06 single point with a search for lower states in our DFT code (285 atoms): 51 s on one H200.", "HSE06 relaxation in our DFT code, 12 runs (284 to 570 atoms): 20 to 128 s each on one H100.", "HSE06 single point with a search for lower states in our DFT code, 13 runs (284 atoms): 48 to 109 s each on one H100.", "HISS single point with a search for lower states in our DFT code, 5 runs (284 atoms): 65 to 84 s each on one H100.", "HISS single point with a search for lower states in our DFT code (285 atoms): 72 s on one H200.", "TASK single point with a search for lower states in our DFT code, 5 runs (284 atoms): 17 to 28 s each on one H100.", "TASK single point with a search for lower states in our DFT code (285 atoms): 287 s on 16 vCPUs (AMD EPYC)."]}